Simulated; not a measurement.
{"formula": "NaZn2AlSe4", "space_group": "I-42m", "property": "relaxed structure and formation energy", "method": {"name": "r²SCAN+rVV10", "program": "dft"}, "notes": ["A learned potential took the relaxation's first steps, and DFT finished it. No distortion of lower symmetry was looked for, except any that an order of spins or orbitals brings, so the crystal may be unstable against one.", "The hull is built from a list of measured and predicted phases of these elements, in the same method. Most of those were relaxed by a learned potential and then loosely by DFT, which in a few left the potential's cell as it was.", "The formation energy is relative to bcc Na, hcp Zn, fcc Al and trigonal Se.", "Our list of phases has no other structure of this formula, so none was compared.", "The gap in r²SCAN+rVV10 is typically 20 to 30% too narrow, by our tests."], "structure": {"cell": {"a": 5.963, "c": 10.886}, "sites": [["Na", "2a", 0, 0, 0], ["Zn", "4d", 0, 0.5, 0.25], ["Al", "2b", 0, 0, 0.5], ["Se", "8i", 0.2257, 0.2257, 0.3683]], "relaxed_in": "r²SCAN+rVV10", "before_relaxation": {"source": "a calculated one from the Alexandria database", "space_group": "I-42m", "cell": {"a": 6.056, "c": 11.057}, "sites": [["Na", "2a", 0, 0, 0], ["Zn", "4d", 0, 0.5, 0.25], ["Al", "2b", 0, 0, 0.5], ["Se", "8i", 0.225, 0.225, 0.3687]]}}, "values": {"formation_energy_eV_per_atom": -0.965, "energy_above_hull_meV_per_atom": 55, "cohesive_energy_eV_per_atom": 3.35, "band_gap_eV": 2.15, "gap_is_direct": true, "least_direct_gap_eV": 2.15, "density_g_per_cm3": 4.26, "volume_Å3_per_atom": 24.19, "magnetic_order": "none", "dimensions_of_bonding": 3, "is_polar": false, "nearest_neighbours_Å": {"Al–Se": 2.38, "Zn–Se": 2.48, "Na–Se": 2.72}, "neighbours": {"Na": "4 Se at 2.72 Å [NaSe₄ tetrahedron, angles 106 to 116°]", "Zn": "4 Se at 2.48 Å [ZnSe₄ tetrahedron, angles 106 to 117°]", "Al": "4 Se at 2.38 Å [AlSe₄ tetrahedron]", "Se": "1 Al at 2.38 Å, 2 Zn at 2.48 Å and 1 Na at 2.72 Å"}, "lowest_mixture_of_other_formulas": [{"formula": "ZnSe", "space_group": "F-43m", "share_of_atoms": 0.5, "formation_energy_eV_per_atom": -0.828, "structure_is_from": "the Materials Project"}, {"formula": "NaAlSe2", "space_group": "C2/c", "share_of_atoms": 0.5, "formation_energy_eV_per_atom": -1.211, "structure_is_from": "the Materials Project"}], "energy_above_that_mixture_meV_per_atom": 55}, "notes_on_the_results": {"notes": ["Through its 4 Se, Na shares corners with 8 Zn and 4 Al. Through its 4 Se, Zn shares corners with 4 Na, 4 Zn (Zn–Se–Zn 117°) and 4 Al. Through its 4 Se, Al shares corners with 4 Na and 8 Zn.", "No moments survive from a start with parallel spins.", "The band gap is direct, at Γ."], "on_the_method": {"known_error": "On compounds with a large volume per atom in our tests, it missed measured formation enthalpies by 0.06 eV per atom and volumes by 1.7% on average. Its competing phases and elements may have used any of our builds. Put on one zero, their energies agreed within 0.13 meV per atom in nine of ten, but about one magnetic run in fifty ended in another state."}}, "run_times": {"relaxation_and_ground_state": ["The learned potential PET-MAD, first guess at the structure, which DFT may not use (8 atoms): 14 s on 4 vCPUs (Intel Xeon).", "r²SCAN+rVV10 single point, 2 runs (8 atoms): 17 s (200 k-points) and 19 s (75 k-points, spin-polarised) on 4 vCPUs (Intel Xeon).", "r²SCAN+rVV10 relaxation (8 atoms, 75 k-points, 5 steps): 12 s on 4 vCPUs (Intel Xeon).", "r²SCAN+rVV10 single point with band energies, 2 runs (8 atoms, 75 k-points): 9 s (bands at 3 k-points) and 20 s (bands at 49 k-points) on 4 vCPUs (Intel Xeon).", "Together these used 6.1 vCPU-minutes."]}}